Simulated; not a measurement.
{"formula": "Li4CoPtO6", "space_group": "C2", "property": "magnetic ordering temperature, exchange couplings and magnons", "method": {"name": "r²SCAN+U (U = 2.3 eV on Co) fit to collinear orders' energies, with a classical Monte Carlo", "program": "The DFT code and UppASD 6.0.2", "known_error": "On oxides and fluorides with a U it was mostly too low, and came within a quarter of the measured ordering temperature for 7 of 9 in our first test but only 1 of 11 in a second, where it gave 0.1 to 2 times the measured one, and it was far too high for a ferromagnetic iodide."}, "notes": ["These values belong to the calculated collinear order, which may well not be the real one, and another order would have others.", "The couplings are from the energies of collinear orders, with the relaxed crystal held. 10 runs were made, in cells of up to 24 atoms. The k-meshes have 48 to 50 points.", "They are fitted to E = −Σ J e·e over pairs of unit vectors, so a positive J favours parallel spins. There are 5 couplings, out to 6.5 Å, which take in those of longer bonds. They have as many terms as there are energies, so nothing tests the fit.", "The Curie–Weiss temperature is much rougher than an ordering temperature, and can have the wrong sign where couplings compete.", "A coupling's neighbours are the number of such pairs that an atom of its first site has, on average.", "With the same couplings, quantum spins S would have mean-field and Curie–Weiss temperatures (S + 1)/S times as large as these classical ones.", "With a U the couplings and magnons may still be too strong. Classical spins order too low, which can hide that in the temperature.", "The values leave out spin–orbit coupling.", "The remaining notes are on the crystal's structure and ground state.", "In our tests on oxides, the gap in r²SCAN with a U missed measured ones by 0.5 eV on average, and was about as often too wide as too narrow.", "r²SCAN+U can choose the wrong magnetic order, or give one to a crystal that really has none."], "caution": "The crystal's structure or ground state is in some doubt; see the notes after the results.", "values": {"curie_temperature_K": null, "mean_field_temperature_K": 5.3, "curie_weiss_temperature_K": 5.3, "model_keeps_the_order": true, "magnon_bandwidth_meV": 5.1, "spin_wave_stiffness_meV_Å2": 4.4, "exchange_stiffness_pJ_per_m": 0.02, "mean_spins_with_what_they_induce_μB": {"Co": 1.0}, "chief_couplings": [{"pair": "Co–Co", "distance_Å": 4.99, "neighbours": 2, "J_meV": 0.04}, {"pair": "Co–Co", "distance_Å": 5.03, "neighbours": 2, "J_meV": 0.24}, {"pair": "Co–Co", "distance_Å": 5.03, "neighbours": 4, "J_meV": 0.2}, {"pair": "Co–Co", "distance_Å": 5.78, "neighbours": 2, "J_meV": -0.16}, {"pair": "Co–Co", "distance_Å": 6.47, "neighbours": 4, "J_meV": 0.08}]}, "structure": {"cell": {"a": 5.027, "b": 8.72, "c": 4.995, "beta": 109.59}, "sites": [["Li", "2a", 0, 0, 0], ["Li", "2a", 0, 0.3252, 0], ["Li", "2a", 0, 0.6735, 0], ["Li", "2b", 0, 0.1645, 0.5], ["Co", "2b", 0, 0.8318, 0.5], ["Pt", "2b", 0, 0.4985, 0.5], ["O", "4c", 0.2267, 0.6736, 0.7295], ["O", "4c", 0.2375, 0.8353, 0.275], ["O", "4c", 0.2374, 0.9856, 0.7284]], "relaxed_in": "r²SCAN+U (U = 2.3 eV on Co)", "starting_structure": "a calculated one from the Open Quantum Materials Database"}, "ground_state": {"method": "r²SCAN+U", "program": "dft", "energy_above_hull_meV_per_atom": 3, "magnetic_order": "ferromagnetic", "kind_of_order_is_decided_in_this_method": false}, "notes_on_the_results": {"notes": ["All of one atom's couplings add up to: Co +1.36 meV.", "In the model this order is stable against every small turn, so no spiral, canting or other order lies lower.", "In a classical Monte Carlo (UppASD) it orders at 3.3 K, against 5.3 K in mean field. In one direction the order has next to no stiffness, so the Monte Carlo's figure depends much on the shape of the sample that was simulated, and isn't given as a value.", "The magnons are from linear spin-wave theory without anisotropy. Their stiffness is the geometric mean of three principal values that run from 0.26 to 21 meV Å².", "The remaining notes are on the crystal's structure and ground state.", "The magnetic order is undecided, since the lowest states are too close to rank with confidence."]}, "run_times": {"this_property": ["r²SCAN+U single point, 6 runs (24 atoms, spin-polarised): from 39 s to 48 s (both of those: 48 k-points) on 4 vCPUs (Intel Xeon), summing to 4.2 min.", "r²SCAN+U single point, 4 runs (24 atoms, 48 k-points, spin-polarised): 8 to 13 s each on 16 vCPUs (AMD EPYC), summing to 41 s.", "UppASD, classical Heisenberg Monte Carlo temperature scan with the model's ground state and spin waves (1 spin and 7 couplings per cell, supercells of some thousands of spins): 15 s on 16 vCPUs (Intel Xeon).", "Together these used 32 vCPU-minutes."]}}